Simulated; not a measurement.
{"formula": "SrPb2PuO6", "space_group": "C2/m", "property": "band gap", "method": {"name": "HSE06, without phonons or spin–orbit coupling", "program": "dft", "known_error": "We have no test on such magnets, and in our tests on four magnetic dioxides of actinides HSE06 missed the measured gap by 0.3 eV on average."}, "notes": ["The least direct gap is taken within one spin.", "Spin–orbit coupling, which is left out, splits a partly filled f shell, and may change this gap markedly.", "Coordinates of k are in the reciprocal axes of the conventional cell.", "The remaining notes are on the crystal's structure and ground state.", "A partly filled 5f shell has several states in r²SCAN, and a calculation can end in one that is up to 0.1 eV per atom above the lowest, with another gap and another ranking of the magnetic orders.", "r²SCAN puts the filled 5f levels of plutonium too high and the empty ones too low, so the real gap may be much wider than r²SCAN's, as it was by 1.5 to 2 eV in our tests of three dioxides.", "r²SCAN can choose the wrong magnetic order, or give one to a crystal that really has none."], "caution": "The crystal's structure or ground state is in some doubt; see the notes after the results.", "structure": {"cell": {"a": 10.511, "b": 6.014, "c": 6.609, "beta": 124.97}, "sites": [["Sr", "2a", 0, 0, 0], ["Pb", "4i", 0.2437, 0, 0.6722], ["Pu", "2d", 0, 0.5, 0.5], ["O", "4i", 0.2973, 0, 0.2132], ["O", "8j", 0.0803, 0.2534, 0.352]], "relaxed_in": "r²SCAN", "starting_structure": "a calculated one from the Alexandria database"}, "values": {"band_gap_eV": 2.66, "gap_type": "indirect", "valence_top_at": "zone-boundary point k = (0.5, 0.5, −0.5)", "conduction_bottom_at": "zone-boundary point k = (0.5, 0.5, 0)", "least_direct_gap_eV": 2.75, "least_direct_gap_at": "zone-boundary point k = (0.5, 0.5, −0.5)", "band_gap_with_spin_orbit_eV": null}, "ground_state": {"method": "r²SCAN", "program": "dft", "energy_above_hull_meV_per_atom": 61, "band_gap_eV": 1.12, "band_gap_with_spin_orbit_eV": 1.05, "magnetic_order": "ferromagnetic", "kind_of_order_is_decided_in_this_method": false}, "notes_on_the_results": {"notes": ["Both edges belong to the majority spin.", "HSE06 with spin–orbit coupling isn't set up here for magnets. The change that the coupling makes in r²SCAN would leave a gap of 2.59 eV, but what it does to this partly filled shell there needn't hold in HSE06.", "The remaining notes are on the crystal's structure and ground state.", "The ground state's moments on plutonium are the spins alone, without the orbital moments that spin–orbit coupling brings. The real moments on plutonium, and their order, may be quite different, or they may vanish.", "The magnetic order is undecided, since the lowest states are too close to rank with confidence.", "The gap depends on the order: in r²SCAN and on the same k-points, another state, with opposed spins and no net moment, has a gap that is 0.12 eV wider."]}, "run_times": {"this_property": ["HSE06 single point with band energies, 2 runs (10 atoms, 48 k-points, bands at 4 k-points, spin-polarised): 2.4 to 2.8 min each on 16 vCPUs (Intel Xeon).", "PBEsol+U single point, 2 runs (10 atoms, 16 k-points, spin-polarised): 5 to 12 s each on 4 vCPUs.", "PBEsol+U search for the lowest filling of the orbitals (10 atoms, 16 k-points, spin-polarised, light settings): 28 s on 4 vCPUs (Intel Xeon).", "Together these used 86 vCPU-minutes."]}}